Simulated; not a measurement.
{"formula": "Ag3InTiS4", "space_group": "P-43m", "property": "electric field gradients and quadrupole couplings", "method": {"name": "r²SCAN+rVV10", "program": "dft", "known_error": "In our tests on 74 crystals, 83 quadrupole couplings of various elements lay typically 10% from the measured ones, and within 25% four times in five, though small ones can be far off."}, "notes": ["The gradients are for atoms at rest. Vzz is the tensor's principal value of largest size. A coupling is the size of eQVzz/h, for the isotope's tabulated quadrupole moment Q (Stone, IAEA, INDC(NDS)-0833, 2021).", "Spin–orbit coupling is left out, which can move the gradients at and beside In. In our tests it moved some heavy elements' by next to nothing, and Bi's in Bi₂Se₃ by over half.", "The remaining notes are on the crystal's structure and ground state.", "r²SCAN+rVV10 puts Cu's and Ag's filled d levels too high, so such a compound's gap is typically 0.6 to 1.1 eV too narrow, and can close."], "values": {"sites": {"Ag": {"Vzz_1e21_V_per_m2": -4.16, "asymmetry": 0.0}, "In": {"Vzz_1e21_V_per_m2": 0.0}, "Ti": {"Vzz_1e21_V_per_m2": 0.0}, "S": {"Vzz_1e21_V_per_m2": -2.06, "asymmetry": 0.0, "Vzz_axis": "along ⟨111⟩ (towards a neighbouring Ti)", "isotope": "33S", "quadrupole_coupling_size_MHz": 3.46, "highest_NQR_line_MHz": 1.73}}}, "structure": {"cell": {"a": 6.078}, "sites": [["Ag", "3c", 0, 0.5, 0.5], ["In", "1a", 0, 0, 0], ["Ti", "1b", 0.5, 0.5, 0.5], ["S", "4e", 0.2812, 0.2812, 0.2812]], "relaxed_in": "r²SCAN+rVV10", "starting_structure": "a calculated one from the Open Quantum Materials Database"}, "ground_state": {"method": "r²SCAN+rVV10", "program": "dft", "energy_above_hull_meV_per_atom": 172, "magnetic_order": "none"}, "notes_on_the_results": {"notes": ["Among the atoms of S, Vzz lies along 4 different directions.", "By Löwdin's projections, S's p orbital along the axis of Vzz holds 1.52 electrons, and the two across it 1.63 each on average. These counts move charge from anions to cations, so they compare only between sites with like neighbours, and to about 0.03 electron. In our tests an imbalance of under 0.2 electron followed the gradient poorly."]}, "run_times": {"this_property": ["r²SCAN+rVV10 single point with electric field gradients (9 atoms, 256 k-points): 14 s on 4 vCPUs (AMD EPYC).", "r²SCAN+rVV10 single point (9 atoms, 256 k-points): 16 s on 4 vCPUs (AMD EPYC).", "Together these used 2.0 vCPU-minutes."]}}